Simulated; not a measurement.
{"property": "adsorption energy beyond DFT", "adsorbate": "SiMe3(OMe)", "adsorbate_name": "methoxytrimethylsilane", "adsorbate_formula": "C4H12OSi", "surface": "Ru(0001), with a quarter layer of O in hcp hollows (2×2)", "series": ["Adsorption of trimethylsilyl compounds, Me3SiX, on Ru(0001), with a quarter layer of O in hcp hollows (2×2), changing the group X", "Adsorption of SiMe3(OMe) on metals with adsorbed O, changing the metal, with its usual cover of O", "Adsorption of SiMe3(OMe) on the metals, nitrides and oxides that meet in selective deposition, changing the surface", "Adsorption of SiMe3(OMe) on Ru(0001), changing how the surface is ended"], "definition": "The energy of the slab with one adsorbate, less those of the relaxed clean slab and the free adsorbate, so that a negative one means binding. It has no zero-point, thermal or spin–orbit term.", "slab": "The slab was cut from the bulk crystal, with 4 atomic layers. The lowest 2 are held at the bulk's places. Its cell has 64 Ru and 4 O, and one adsorbate on one side, which is 0.99 per nm².", "structures": "A value beyond DFT is from single points on r²SCAN+rVV10's lattice and structures, and not at its own minimum. The structure with the adsorbate is the lowest found in which it stays whole, from poses that learned potentials proposed. Its H is near enough to the surface's Ru for a long or partial bond.", "methods": {"RPA": "Exact exchange and the RPA's correlation on PBEsol's orbitals, with PAW, cutoffs of 570 eV for the orbitals and 200 eV for the response, and the DFT code's own corrections for that cutoff and for the mesh. It takes the whole slab, without spin, in a cell 26 Å high, with a shifted 2×2 mesh, and the free adsorbate in a box. The slab has Fermi–Dirac smearing of 0.1 eV.", "the functionals": "Plane-wave PAW DFT, with a dipole correction and Gaussian smearing of 0.2 eV, extrapolated to none. r²SCAN+rVV10 relaxed the slabs at a cutoff of 570 eV with a shifted 2×2 mesh, and their energies are single points with a shifted 3×3 mesh. rev-vdW-DF2 and vdW-DF2 each relaxed the lowest structure and its references again, with no search of its own (so a looser form may be lower in it) and with the slab scaled to its own lattice, at 510 eV (570 for vdW-DF2). The free adsorbate is in a box, at Γ with 0.01 eV of smearing, relaxed from a conformer that the learned potential OrbMol chose. The DFT code's cutoffs are the middle of a smooth edge, and its single points have its search for lower electronic states. The slab's runs have no spin."}, "known_errors": {"beyond DFT": "This sort of face and adsorbate is unchecked against measurements. Against 16 measured energies of NH₃ and small organic molecules on Cu, Ag, Au and Pt, RPA erred by 0.12 eV (18%) on average, and missed our marks for changes between like cases; r²SCAN+rVV10 erred by 0.22 eV (31%) in the same cases. In tests of convergence alone, a finer mesh or a higher response cutoff moved the RPA by 0.01 eV (1%) on average.", "the functionals": "This sort of face wasn't checked against measurements. On others r²SCAN+rVV10 mostly bound small adsorbates too strongly, with mean errors of 23% for atoms, radicals and CO on bare metals, 31% for other molecules there and 41% on bare conducting compounds. Against the RPA on its own structures, on Cu, Ru, Mo and TiN, r²SCAN+rVV10 bound molecules more strongly by 0.42 eV on average (44%, in 38 cases), and atoms and radicals by 0.45 eV (12%, in 17). rev-vdW-DF2 did so by 21% and 13%. In 70 random cases, two searches that were at least as thorough as this one differed by over 0.05 eV in five (by up to 1.2 eV, or about 50%), and in a sixth only one of them found a minimum with the molecule whole. So a lower structure is missed in a few per cent or more. In 25 cases, 1.3 to 2 times the area moved the energy by 0.02 eV on average (1%), and 0.19 at most. On ten metallic faces two more held layers moved CO's and O's energies by 0.06 eV on average (2%), and by 0.13 at most."}, "adsorption_energy_eV": {"RPA": -0.57, "r²SCAN+rVV10": -0.97, "rev-vdW-DF2": -0.72, "vdW-DF2": -0.59}, "agreement": "All the methods agree on the sign.", "structure": {"about": "In Å, from the slab's nearest atom, with z along the outward normal.", "cell_ang": [[10.788, 0.0, 0.0], [-5.394, 9.343, 0.0], [0.0, 0.0, 28.0]], "adsorbate": ["Si 1.67 0.14 3.73", "C 1.52 1.43 5.05", "H 0.71 1.19 5.75", "H 1.29 2.40 4.61", "H 2.44 1.53 5.63", "C 0.10 0.09 2.71", "H -0.78 -0.20 3.28", "H -0.09 1.08 2.29", "H 0.22 -0.71 1.94", "C 2.05 -1.54 4.43", "H 1.23 -1.87 5.08", "H 2.96 -1.54 5.04", "H 2.17 -2.27 3.63", "C 4.23 0.46 3.11", "O 2.88 0.62 2.67", "H 4.32 0.60 4.19", "H 4.84 1.23 2.62", "H 4.61 -0.53 2.84"], "nearest_atoms_of_the_slab": ["Ru 0.00 0.00 0.00", "O 0.01 3.11 1.20", "O 5.41 3.11 1.20", "Ru 2.71 0.10 0.13", "O 2.70 -1.64 1.17", "Ru 1.28 -2.41 0.04", "Ru -1.43 2.30 0.05", "Ru 3.98 2.31 0.03", "Ru -1.27 -2.40 0.05", "Ru 5.40 0.00 -0.03", "Ru 1.44 2.31 0.04", "O -2.68 -1.56 1.20", "Ru 4.14 -2.40 0.05", "Ru 6.83 2.29 0.06", "Ru -2.70 0.09 0.06"]}, "run_times": ["the RPA on PBEsol's orbitals, in the DFT code, 2 runs (68 to 86 atoms): 215 to 219 s each on one H200.", "the RPA on PBEsol's orbitals, for the free adsorbate, in the DFT code (18 atoms): 50 s on one H100."]}